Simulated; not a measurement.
{"formula": "SrTa2V2O11", "space_group": "Cm", "property": "large polarons", "method": {"name": "r²SCAN, by Fröhlich's model and Feynman's solution of it, from the band masses, the Born charges and the vibrations at Γ", "program": "dft", "known_error": "In our tests on six simple semiconductors and halides, the electrons' coupling lay within 20% of the value that follows from measurements in five (listed by Devreese, arXiv:cond-mat/0004497) and was half of it in CuCl (whose measured phonon we took from memory), and holes, edges of d or f bands and compounds of Pb, Bi or Po weren't tested."}, "notes": ["Spin–orbit coupling is left out. Where an edge is made of the levels of Ta, other than s levels, it can change that carrier's mass severalfold, and the other values change with the mass.", "Masses are in electron masses, at the polar phonons' energy from each band edge, and α is the Fröhlich coupling. The model leaves out short-range forces, which can trap a carrier whatever its α.", "Here k is in the reciprocal vectors of the cell that is given.", "The remaining notes are on the crystal's structure and ground state.", "In our tests on thirteen oxides of pentavalent V, the gap in r²SCAN was from 13% narrower than the measured one to 30% wider, and more often wider."], "caution": "Some of these results are doubtful; see the notes after them.", "structure": {"cell": {"a": 9.527, "b": 5.549, "c": 9.514, "beta": 109.22}, "sites": [["Sr", "2a", 0, 0, 0], ["Ta", "2a", 0.0859, 0, 0.3893], ["Ta", "2a", 0.8267, 0, 0.6119], ["V", "2a", 0.3656, 0, 0.1852], ["V", "2a", 0.5732, 0, 0.8155], ["O", "2a", 0.2314, 0, 0.2703], ["O", "2a", 0.2725, 0, 1.0067], ["O", "2a", 0.5995, 0, -0.0059], ["O", "2a", 0.746, 0, 0.7883], ["O", "2a", 0.9286, 0, 0.4703], ["O", "4b", 0.1931, 0.2504, 0.5156], ["O", "4b", 0.4743, 0.2596, 0.2268], ["O", "4b", 0.4739, 0.2594, 0.7453]], "relaxed_in": "r²SCAN", "starting_structure": "a calculated one from the Open Quantum Materials Database"}, "values": {"electron_frohlich_coupling": null, "electron_polaron_binding_meV": null, "electron_polaron_mass_m_e": null, "hole_frohlich_coupling": null, "hole_polaron_binding_meV": null, "hole_polaron_mass_m_e": null, "mean_longitudinal_polar_phonon_meV": null}, "ground_state": {"method": "r²SCAN", "program": "dft", "energy_above_hull_meV_per_atom": 0, "magnetic_order": "none"}, "notes_on_the_results": {"notes": ["A vibration at Γ is imaginary, at 39i cm⁻¹, so the crystal would distort. That vibration's kinetic energy is 46% Sr and 46% O.", "ε∞ is 4.18. What follows is for the undistorted crystal, and leaves out any vibration that stays imaginary with the long wave's own field. By the others, 1/ε∞ − 1/ε₀, as a mean over directions, is 0.198. The longitudinal polar modes that screen most lie between 32 and 122 meV. One mean stands for them only roughly. Of all this, only ε∞ counts as a value.", "Electrons, at Γ: the conductivity mass is 1.2, and α uses ⟨√m⟩² = 1.3. Summed over the polar modes, α is 3.26, and with a mean phonon of 69 meV the length √(ħ/2mω) is 6.6 Å. The polaron is bound by 237 meV, and its mass is 2.5. By direction and band, the masses run from about 0.72 to 2.8 or more, so one mass stands for them only roughly. None of these numbers for the electrons counts as a value, since the crystal would distort.", "Holes, at Γ: the conductivity mass is 2.8, and α uses ⟨√m⟩² = 3.8. Summed over the polar modes, α is 5.70, and with a mean phonon of 69 meV the length √(ħ/2mω) is 3.8 Å. The polaron is bound by 434 meV, and its mass is 43. With the band's anisotropy, the coupling is taken to add to the polaron's mass as α = 7.10 would in a round band. By direction and band, the masses run from about 1.8 to 32 or more, so one mass stands for them only roughly. The polaron's binding and mass are unsure, since so strongly coupled a carrier may well trap itself and hop, which a large polaron's model doesn't describe. Another valley at the zone-boundary point k = (1, 0, 0), 0.07 eV further from the gap, is left out. None of these numbers for the holes counts as a value, since the crystal would distort."]}, "run_times": {"this_property": ["r²SCAN DFPT Γ-point phonons, permittivity and Born charges with their ground state (16 atoms, 32 k-points, further k-points of its own for the field's response): 38 s on 16 vCPUs (AMD EPYC).", "r²SCAN DFPT Γ-point phonons with their ground state (16 atoms, 192 k-points): 1.7 min on 16 vCPUs (AMD EPYC).", "r²SCAN single point with band energies (16 atoms, 32 k-points, bands at 105 k-points): 12 s on 16 vCPUs (AMD EPYC).", "r²SCAN single point with band energies, 3 runs (16 atoms, 32 k-points, bands at 12 k-points): 13 to 17 s each on 4 vCPUs (AMD EPYC), summing to 45 s.", "Together these used 43 vCPU-minutes."]}}